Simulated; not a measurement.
{"formula": "MoSe2", "space_group": "P6_3/mmc", "property": "Raman spectrum", "method": {"name": "harmonic modes at Γ, from force constants by displacements in r²SCAN+rVV10, and Born charges and Raman tensors by perturbation theory in r²SCAN, with Placzek's formula for a powder's areas at 532 nm and 300 K, off resonance", "program": "The DFT code, with our own scripts for the modes, their symmetries and their areas", "known_error": "In our tests on 40 insulators, half of 110 measured Raman lines were met within 1.4%, and nine in ten within 7%; the line of largest area was the one that is measured strongest in 8 of 10 crystals (whose spectra we took from memory), and no efficiency was set against a measured one."}, "notes": ["Strongest means of largest area. Widths aren't calculated, and a narrow line may stand taller."], "caution": "Some of these results are doubtful; see the notes after them.", "structure": {"cell": {"a": 3.305, "c": 13.092}, "sites": [["Mo", "2c", "1/3", "2/3", 0.25], ["Se", "4f", "1/3", "2/3", 0.6234]], "relaxed_in": "r²SCAN+rVV10", "starting_structure": "a calculated one from the Materials Project"}, "values": {"lines_allowed_by_symmetry": 4, "strongest_line_cm-1": 248, "strongest_line_percent_of_area": 78, "strongest_line_efficiency_1e-9_per_cm_per_sr": 3900, "total_efficiency_1e-9_per_cm_per_sr": 5000, "lines": [{"frequency_cm-1": 25, "symmetry": "E2g", "area_percent_of_strongest": null, "kinetic_energy_and_motion": "Se 62%, Mo 38%"}, {"frequency_cm-1": 170, "symmetry": "E1g", "area_percent_of_strongest": "<1", "kinetic_energy_and_motion": "Se 100%"}, {"frequency_cm-1": 248, "symmetry": "A1g", "area_percent_of_strongest": 100, "kinetic_energy_and_motion": "Se 100%"}, {"frequency_cm-1": 287, "symmetry": "E2g", "area_percent_of_strongest": 28, "kinetic_energy_and_motion": "Mo 62%, Se 38%; stretches Mo–Se"}], "optical_modes_by_where_symmetry_allows_them": {"Raman": "A1g + E1g + 2E2g", "infrared": "A2u + E1u", "neither Raman nor infrared": "2B1g + B2u + E2u"}, "mean_electronic_permittivity": 12.9}, "measured": ["Measured: electronic permittivity 17.1 (2H, in the basal plane, infrared reflectivity)."], "ground_state": {"method": "r²SCAN+rVV10", "program": "dft", "energy_above_hull_meV_per_atom": 0, "magnetic_order": "none"}, "notes_on_the_results": {"notes": ["Its lines under 50 cm⁻¹ aren't counted among the strongest, in the shares or in the efficiencies. They lie close to the laser's own line, and their areas go nearly as the inverse square of an unsure frequency. As calculated, and in percent of the strongest line above 50 cm⁻¹, the area is 13 at 25 cm⁻¹.", "With a least direct gap of only 1.49 eV in r²SCAN+rVV10, the Raman strengths are rough, and in our test a gap of 1.2 eV gave ZnO the wrong strongest line. They grow fast as a gap narrows, so any error in the gap shows in them, and a laser of 2.33 eV that is near the real gap, or above it, gives other strengths, by resonance.", "A separate calculation of its harmonic spectrum, by frozen waves, found no imaginary mode at its own wavevectors.", "The remaining notes are on the crystal's structure and ground state.", "At its size, the gap in r²SCAN+rVV10 is typically 20 to 40% too narrow, by our tests, and can be under half the real one."]}, "run_times": {"this_property": ["r²SCAN+rVV10 finite-difference Γ-point phonons with their ground state (6 atoms, 300 k-points): 34 s on 16 vCPUs (Intel Xeon).", "r²SCAN DFPT permittivity and Born charges with their ground state (6 atoms, 300 k-points, 400-point k-mesh for the field's response in a reduced basis): 2.1 min on 16 vCPUs (Intel Xeon).", "r²SCAN DFPT Raman tensors and χ⁽²⁾ with their ground state (6 atoms, 98 k-points, 864-point k-mesh for the field's response in a reduced basis): 21 min on 16 vCPUs (AMD EPYC).", "Together these used 6.2 vCPU-hours."]}}